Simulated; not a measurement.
{"formula": "Ga3AlP4", "space_group": "I-42m", "property": "point defect", "of": {"defect": "Ga vacancy", "site": ["Ga", "4d", 0, 0.5, 0.25]}, "method": {"name": "r²SCAN supercell at one k-point, searched from several starting structures in PBEsol, corrected for its size, and set against HSE06's band edges", "program": "VASP 6.6.1, with our DFT code for the band edges and the permittivity, and pydefect 0.10.1 for the correction", "known_error": "This sort of defect wasn't checked systematically, but donors' levels deeper than 0.1 eV were 0.4 eV from measured ones on average, and anion vacancies' 0.6 eV; formation energies were 0.5 eV off for Schottky and Frenkel pairs, nearly all in halides, and a like calculation of neutral oxygen vacancies was 0.8 eV off."}, "notes": ["At a charge of −1 or above, the vacancy's holes can bond the anions around it in many ways. So further starting structures brought those anions together, or moved one towards the empty site. The most promising new structures, if any, were also relaxed in r²SCAN, and count where it finds them clearly lower. A still lower one isn't ruled out.", "The remaining notes are on the crystal's structure and ground state.", "The gap in r²SCAN is typically 20 to 30% too narrow, by our tests."], "caution": "Some of these results are doubtful; see the notes after them.", "structure": {"cell": {"a": 5.459, "c": 10.918}, "sites": [["Ga", "2a", 0, 0, 0], ["Ga", "4d", 0, 0.5, 0.25], ["Al", "2b", 0, 0, 0.5], ["P", "8i", 0.2503, 0.2503, 0.375]], "relaxed_in": "r²SCAN", "starting_structure": "a calculated one from the Alexandria database"}, "values": {"host_band_gap_eV": 2.29, "stable_charges": [3, 1, -2, -3], "transition_levels": [{"charges": "+3/+1", "above_valence_band_eV": 0.47, "below_conduction_band_eV": 1.82}, {"charges": "+1/-2", "above_valence_band_eV": 1.0, "below_conduction_band_eV": 1.29}, {"charges": "-2/-3", "above_valence_band_eV": 1.55, "below_conduction_band_eV": 0.74}], "formation_energy_with_fermi_level_at_valence_band_top_eV": {"+3": 1.55, "+2": 2.15, "+1": 2.49, "0": 3.85, "-1": 4.66, "-2": 5.48, "-3": 7.03}, "formation_energy_with_fermi_level_in_mid_gap_eV": 3.19, "growth_for_these_energies": {"favours_the_defect": "most", "chemical_potentials_from_elements_at_0_K_eV": {"Ga": -1.05}, "in_equilibrium_with": ["elemental P", "solid GaP from the Materials Project"]}, "opposite_growth": {"chemical_potentials_from_elements_at_0_K_eV": {"Ga": 0.0}, "in_equilibrium_with": ["elemental Ga"], "adds_to_formation_energy_eV": 1.05}, "unpaired_electrons": {"+3": 0, "+1": 0, "-2": 1, "-3": 0}, "capture_of_a_carrier": {"charge_before": 0, "captures": "hole", "zero_phonon_line_eV": 1.37, "relaxation_energy_eV": 0.44, "mean_phonon_energy_meV": 24, "huang_rhys_factor": 18.6, "classical_barrier_to_nonradiative_capture_eV": 0.48, "emission_peak_if_radiative_eV": 0.92, "emission_width_at_300_K_eV": 0.37}}, "ground_state": {"method": "r²SCAN", "program": "our DFT code", "energy_above_hull_meV_per_atom": 3, "magnetic_order": "none"}, "notes_on_the_results": {"notes": ["Charges from +3 to −3 were calculated, in a supercell of 48 atoms whose images lie 10.2 Å apart. There, at one mean-value k-point, away from Γ, VASP relaxed 44 defect structures with PBEsol, and then, with r²SCAN, the best at each charge that the defect held. A relaxation stops, often at its first step in the second functional, once it is predicted to gain under 4 meV more in the first or 8 meV in the second, and that gain is counted. One that runs out of steps may have up to 50 meV left. The size correction (after Kumagai and Oba) uses a static permittivity of 10.9. Of two sites it is on the one that is lowest at a charge of −3, by 0.00 eV in PBEsol. Its other charges were started only there, and on another site its levels may differ.", "Aligned by the mean electrostatic potential, HSE06's valence-band top lies 0.27 eV below r²SCAN's, and its conduction-band bottom 0.12 eV above r²SCAN's, whose gap is 1.89 eV with the supercell's settings. Unless it is said below, a deep level stays put while those edges move, so its depth changes by that edge's shift.", "The level (+3/+1) takes more than one electron at once (negative U), and there the charge +2 lies 0.12 eV higher. The level (+1/−2) takes more than one electron at once (negative U), and there the charge 0 lies 0.37 eV higher and −1 lies 0.18 eV higher.", "At a charge of −3, its 4 nearest P (at first 2.36 Å away) move about 0.15 Å inwards. At a charge of −2, with one unpaired electron and 59% of the atoms' spin on two P, its 4 nearest P (at first 2.36 Å away) move about 0.1 Å inwards. At a charge of +1, one P atom nearby moves 2.4 Å, into the empty site, and then has 3 P at 2.26 Å. At a charge of +3, one P atom nearby moves 2.3 Å, into the empty site, and then has 3 P at 2.25 Å.", "These energies put the crystal 3 meV per atom above its competing phases of other formulas, which is within the functional's error, so it is taken as level with them, which narrows the chemical potentials' range or fixes them.", "At a charge of 0 the defect can capture a hole from the valence-band top, which frees 1.37 eV. The atoms then move, by 5.1 amu^½ Å in mass-weighted distance, and give 0.44 eV to phonons, so the emission peaks at 0.92 eV. Of that relaxation, 0.05 eV is the correction for the cell's size, mostly for the ions' polarisation beyond it. The motion and its forces are only those within the cell. By the forces that set off that motion, the phonons' mean energy is 24 meV, and so the Huang–Rhys factor is 19. That makes the band 0.24 eV wide at half its height in the cold, and 0.37 eV at 300 K. The two states' parabolas cross 0.48 eV up, which is the classical barrier to capture without light. Any error in HSE06's gap passes into these energies. This capture is at the level (+1/0), 1.37 eV above the valence-band top and 0.92 eV below the conduction-band bottom. That isn't among the levels above, since the state at a charge of 0 misses being stable by 0.37 eV where it comes nearest. In that state, with one unpaired electron and 38% of the atoms' spin on one Ga, one P atom nearby moves 2.4 Å, into the empty site, and then has 3 P at 2.26 Å. Stiff modes rule the phonons' mean energy, so the Huang–Rhys factor is a lower bound. In our tests in GaN, this method's emission peaks were 0.15 to 0.9 eV too low.", "The size correction reaches 2.1 eV, so the energy at a charge of −3 is less sure. At a charge of +1 and +3 it has in effect become P on Ga's site beside a vacancy of P. No barrier to that change was calculated, so a plain vacancy may persist, with other levels. Only the nearest neighbours are listed, so longer bonds may be left out."]}, "run_times": {"this_property": ["Our DFT code, r²SCAN single point (8 atoms, 75 k-points): 3 s on 4 vCPUs (AMD EPYC 9R45).", "Our DFT code, HSE06 single point with band energies (8 atoms, 75 k-points, bands at 3 k-points): 34 s on 16 vCPUs (AMD EPYC).", "Our DFT code, r²SCAN single point with band energies (8 atoms, 147 k-points, bands at 4 k-points): 13 s on 4 vCPUs (Intel Xeon Platinum 8259CL).", "Our DFT code, r²SCAN DFPT Γ-point phonons, permittivity and Born charges with their ground state (8 atoms, 5×5×5 k-mesh, further k-points of its own for the field's response): 97 s on 4 vCPUs (Intel Xeon Platinum 8259CL).", "pydefect, finite-size charge corrections, 51 runs: 1 to 5 s each on 4 vCPUs, summing to 2.4 min.", "Its runs, timed or not, include those on the perfect crystal, and any on an element, but not those behind its hull of competing phases."]}}